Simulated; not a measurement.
{"formula": "C6H6N10O10", "space_group": "P2_1/c", "property": "Bader charges", "method": {"name": "r²SCAN+rVV10, with Bader's analysis of the density", "program": "our DFT code", "known_error": "In our tests on over 100 crystals, our DFT code's and VASP's mean charges of an element differed by 0.01 e in the median, and by about 0.3 e at most, in perchlorates, where our DFT code's match a calculation with all the electrons."}, "notes": ["Sites are numbered by element in the order of the structure's list, and are given only where an element's atoms differ by 0.05 e or more.", "A Bader charge is not an oxidation state: in a salt it's usually smaller, and in an alloy it also counts how the atoms share the space.", "Our own script averages the atoms' charges, and gives any maximum of the density on a bond between two like atoms of a non-metal or metalloid to those atoms."], "caution": "The crystal's structure or ground state is in some doubt; see the notes after the results.", "values": {"mean_charges_e": {"C": 0.8, "H": 0.62, "O": -0.61, "N": -0.23}, "charges_of_unlike_sites_e": {"C1": 1.04, "C2": 0.39, "C3": 0.95, "O1": -0.45, "O2": -0.47, "O3": -0.47, "O4": -1.23, "O5": -0.44, "N1": -0.5, "N2": 0.37, "N3": -0.78, "N4": -0.63, "N5": 0.38}, "mean_basin_volumes_Å3": {"C": 7.5, "H": 1.9, "O": 16.7, "N": 10.5}}, "structure": {"cell": {"a": 9.129, "b": 5.714, "c": 13.012, "beta": 98.43}, "sites": [["C", "4e", 0.1217, 0.2056, 0.0587], ["C", "4e", 0.1434, 0.0987, 0.6233], ["C", "4e", 0.294, 0.0473, 0.6283], ["H", "4e", 0.2852, 0.0077, 0.9883], ["H", "4e", 0.2733, 0.7049, 0.8872], ["H", "4e", 0.4404, 0.7367, 0.9331], ["O", "4e", 0.0732, 0.5546, 0.2694], ["O", "4e", 0.0907, 0.0287, 0.3689], ["O", "4e", 0.2985, 0.6867, 0.7007], ["O", "4e", 0.3392, 0.7246, 0.4435], ["O", "4e", 0.5072, 0.662, 0.171], ["N", "4e", 0.0084, 0.5901, 0.4729], ["N", "4e", 0.0347, -0.0036, 0.6783], ["N", "4e", 0.2559, 0.1535, 0.032], ["N", "4e", 0.3596, 0.198, 0.5721], ["N", "4e", 0.3736, 0.6562, 0.1706]], "relaxed_in": "r²SCAN+rVV10", "starting_structure": "a measured one from the Crystallography Open Database"}, "ground_state": {"method": "r²SCAN+rVV10", "program": "our DFT code", "energy_above_hull_meV_per_atom": 642, "magnetic_order": "none"}, "notes_on_the_results": {"notes": ["The basins leave out 2% of the cell, where the density is under 0.001 electrons per bohr³.", "The remaining notes are on the crystal's structure and ground state.", "Its volume ends 8% smaller than in the measured structure from which it began. The calculation leaves out thermal and zero-point expansion.", "In our tests on crystals of molecules, so narrow a gap in r²SCAN+rVV10 was typically 25 to 40% narrower than HSE06's, which may itself be too narrow."]}, "run_times": {"this_property": ["Our DFT code, r²SCAN+rVV10 single point with Bader charges (64 atoms, 60 k-points): 24 s on 16 vCPUs (AMD EPYC)."]}}